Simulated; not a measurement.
{"series": "Ions by the loss of X from Si(tBu)X3, in the gas", "what_changes": "the ligand X", "about": "These values are gathered from the members' own records, and the series may have further members that aren't given here. A pair of members is compared in the methods that have both. The methods disagree on it if two put it in opposite orders, each by more than any stated margin, and it's otherwise too close to tell if one is within that margin. Signs are counted likewise. A percentage is null where the mean size is within the margin. Agreement between methods doesn't show that they're right.", "quantities": [{"quantity": "the threshold at 0 K of dissociative attachment, with the electron on what is lost, in eV", "methods_and_checks": ["A threshold is the least energy that an electron has to bring for the parts at rest, with no barrier or resonance calculated, and a negative one means that the step gives out energy. Single points in PySCF, in a triple-zeta basis with diffuse functions (quadruple zeta for CCSD(T)), on ωB97X-D3(BJ) structures, with a shared spin–orbit shift and, unless the value is vertical, zero-point energy. A member may never have been made. Each ion has the lowest form that any start reached. Other isomers weren't searched for, and may lie lower. Thresholds of attachment aren't checked against measurements."], "members": [{"member": "e⁻ + SiH3(tBu) → SiH2(tBu) + H⁻ (X = H)", "ωB97M-V": 3.2, "PBE0-D3(BJ)": 3.14, "r²SCAN-D4": 3.06, "B2GP-PLYP-D3(BJ)": 3.34, "CCSD(T)": 3.21}, {"member": "e⁻ + SiMe3(tBu) → SiMe2(tBu) + CH3⁻ (X = Me)", "ωB97M-V": 3.98, "PBE0-D3(BJ)": 3.85, "r²SCAN-D4": 3.74, "B2GP-PLYP-D3(BJ)": 3.89, "CCSD(T)": 3.88}, {"member": "e⁻ + Si(tBu)F3 → Si(tBu)F2 + F⁻ (X = F)", "ωB97M-V": 3.69, "PBE0-D3(BJ)": 3.51, "r²SCAN-D4": 3.56, "B2GP-PLYP-D3(BJ)": 3.59, "CCSD(T)": 3.72}, {"member": "e⁻ + Si(tBu)Cl3 → Si(tBu)Cl2 + Cl⁻ (X = Cl)", "ωB97M-V": 1.3, "PBE0-D3(BJ)": 1.16, "r²SCAN-D4": 1.1, "B2GP-PLYP-D3(BJ)": 1.23, "CCSD(T)": 1.28}], "agreement": {"margin": 0.05, "all methods": {"on_each_member's_sign": {"agree": 4, "disagree": 0}, "on_each_pair's_order": {"agree": 6, "disagree": 0}}, "PBE0-D3(BJ) against ωB97M-V": {"on_each_member's_sign": {"agree": 4, "disagree": 0}, "on_each_pair's_order": {"agree": 6, "disagree": 0}, "mean_difference": -0.128, "mean_absolute_difference_as_percent_of_the_mean_size": 4.2, "mean_absolute_difference_in_changes_between_members_as_percent_of_their_mean_size": 4.3}, "r²SCAN-D4 against ωB97M-V": {"on_each_member's_sign": {"agree": 4, "disagree": 0}, "on_each_pair's_order": {"agree": 6, "disagree": 0}, "mean_difference": -0.177, "mean_absolute_difference_as_percent_of_the_mean_size": 5.8, "mean_absolute_difference_in_changes_between_members_as_percent_of_their_mean_size": 4.6}, "B2GP-PLYP-D3(BJ) against ωB97M-V": {"on_each_member's_sign": {"agree": 4, "disagree": 0}, "on_each_pair's_order": {"agree": 6, "disagree": 0}, "mean_difference": -0.03, "mean_absolute_difference_as_percent_of_the_mean_size": 3.3, "mean_absolute_difference_in_changes_between_members_as_percent_of_their_mean_size": 8.7}, "CCSD(T) against ωB97M-V": {"on_each_member's_sign": {"agree": 4, "disagree": 0}, "on_each_pair's_order": {"agree": 6, "disagree": 0}, "mean_difference": -0.02, "mean_absolute_difference_as_percent_of_the_mean_size": 1.3, "mean_absolute_difference_in_changes_between_members_as_percent_of_their_mean_size": 4.9}}}, {"quantity": "the threshold at 0 K of dissociative ionisation, in eV", "methods_and_checks": ["A threshold is the least energy that an electron has to bring for the parts at rest, with no barrier or resonance calculated, and a negative one means that the step gives out energy. Single points in PySCF, in a triple-zeta basis with diffuse functions (quadruple zeta for CCSD(T)), on ωB97X-D3(BJ) structures, with a shared spin–orbit shift and, unless the value is vertical, zero-point energy. A member may never have been made. Each ion has the lowest form that any start reached. Other isomers weren't searched for, and may lie lower. The check that follows covers only the members that are marked as within it. On 16 measured thresholds of dissociative ionisation (of halomethanes, three hydrides and three carbonyls), ωB97M-V is off by a mean of 0.25 eV (2.1%), which passes the limit of 3% that was set beforehand, as do its trends."], "members": [{"member": "e⁻ + SiH3(tBu) → SiH2(tBu)⁺ + H + 2 e⁻ (X = H)", "ωB97M-V": 10.7, "PBE0-D3(BJ)": 10.6, "r²SCAN-D4": 10.69, "B2GP-PLYP-D3(BJ)": 10.7, "CCSD(T)": 10.84}, {"member": "e⁻ + SiMe3(tBu) → SiMe2(tBu)⁺ + CH3 + 2 e⁻ (X = Me)", "ωB97M-V": 9.93, "PBE0-D3(BJ)": 9.86, "r²SCAN-D4": 9.74, "B2GP-PLYP-D3(BJ)": 9.86, "CCSD(T)": 10.05}, {"member": "e⁻ + Si(tBu)F3 → Si(tBu)F2⁺ + F + 2 e⁻ (X = F)", "ωB97M-V": 14.2, "PBE0-D3(BJ)": 14.08, "r²SCAN-D4": 14.23, "B2GP-PLYP-D3(BJ)": 14.22, "CCSD(T)": 14.37}, {"member": "e⁻ + Si(tBu)Cl3 → Si(tBu)Cl2⁺ + Cl + 2 e⁻ (X = Cl)", "ωB97M-V": 11.79, "PBE0-D3(BJ)": 11.74, "r²SCAN-D4": 11.76, "B2GP-PLYP-D3(BJ)": 11.72, "CCSD(T)": 11.83}], "agreement": {"margin": 0.05, "all methods": {"on_each_member's_sign": {"agree": 4, "disagree": 0}, "on_each_pair's_order": {"agree": 6, "disagree": 0}}, "PBE0-D3(BJ) against ωB97M-V": {"on_each_member's_sign": {"agree": 4, "disagree": 0}, "on_each_pair's_order": {"agree": 6, "disagree": 0}, "mean_difference": -0.085, "mean_absolute_difference_as_percent_of_the_mean_size": 0.7, "mean_absolute_difference_in_changes_between_members_as_percent_of_their_mean_size": 1.7}, "r²SCAN-D4 against ωB97M-V": {"on_each_member's_sign": {"agree": 4, "disagree": 0}, "on_each_pair's_order": {"agree": 6, "disagree": 0}, "mean_difference": -0.05, "mean_absolute_difference_as_percent_of_the_mean_size": 0.6, "mean_absolute_difference_in_changes_between_members_as_percent_of_their_mean_size": 4.9}, "B2GP-PLYP-D3(BJ) against ωB97M-V": {"on_each_member's_sign": {"agree": 4, "disagree": 0}, "on_each_pair's_order": {"agree": 6, "disagree": 0}, "mean_difference": -0.03, "mean_absolute_difference_as_percent_of_the_mean_size": 0.3, "mean_absolute_difference_in_changes_between_members_as_percent_of_their_mean_size": 2.4}, "CCSD(T) against ωB97M-V": {"on_each_member's_sign": {"agree": 4, "disagree": 0}, "on_each_pair's_order": {"agree": 6, "disagree": 0}, "mean_difference": 0.118, "mean_absolute_difference_as_percent_of_the_mean_size": 1.0, "mean_absolute_difference_in_changes_between_members_as_percent_of_their_mean_size": 2.9}}}, {"quantity": "the threshold at 0 K of dissociative attachment, with the electron on what remains, in eV", "methods_and_checks": ["A threshold is the least energy that an electron has to bring for the parts at rest, with no barrier or resonance calculated, and a negative one means that the step gives out energy. Single points in PySCF, in a triple-zeta basis with diffuse functions (quadruple zeta for CCSD(T)), on ωB97X-D3(BJ) structures, with a shared spin–orbit shift and, unless the value is vertical, zero-point energy. A member may never have been made. Each ion has the lowest form that any start reached. Other isomers weren't searched for, and may lie lower. Thresholds of attachment aren't checked against measurements."], "members": [{"member": "e⁻ + SiH3(tBu) → SiH2(tBu)⁻ + H (X = H)", "ωB97M-V": 2.57, "PBE0-D3(BJ)": 2.52, "r²SCAN-D4": 2.54, "B2GP-PLYP-D3(BJ)": 2.64, "CCSD(T)": 2.58}, {"member": "e⁻ + SiMe3(tBu) → SiMe2(tBu)⁻ + CH3 (X = Me)", "ωB97M-V": 2.97, "PBE0-D3(BJ)": 2.94, "r²SCAN-D4": 2.79, "B2GP-PLYP-D3(BJ)": 2.94, "CCSD(T)": 2.88}, {"member": "e⁻ + Si(tBu)F3 → Si(tBu)F2⁻ + F (X = F)", "ωB97M-V": 5.19, "PBE0-D3(BJ)": 5.14, "r²SCAN-D4": 5.31, "B2GP-PLYP-D3(BJ)": 5.3, "CCSD(T)": 5.3}, {"member": "e⁻ + Si(tBu)Cl3 → Si(tBu)Cl2⁻ + Cl (X = Cl)", "ωB97M-V": 2.54, "PBE0-D3(BJ)": 2.58, "r²SCAN-D4": 2.63, "B2GP-PLYP-D3(BJ)": 2.56, "CCSD(T)": 2.51}], "agreement": {"margin": 0.05, "all methods": {"on_each_member's_sign": {"agree": 4, "disagree": 0}, "on_each_pair's_order": {"agree": 5, "disagree": 1}}, "PBE0-D3(BJ) against ωB97M-V": {"on_each_member's_sign": {"agree": 4, "disagree": 0}, "on_each_pair's_order": {"agree": 5, "disagree": 0, "too_close_to_tell": 1}, "mean_difference": -0.0225, "mean_absolute_difference_as_percent_of_the_mean_size": 1.3, "mean_absolute_difference_in_changes_between_members_as_percent_of_their_mean_size": 3.5}, "r²SCAN-D4 against ωB97M-V": {"on_each_member's_sign": {"agree": 4, "disagree": 0}, "on_each_pair's_order": {"agree": 5, "disagree": 0, "too_close_to_tell": 1}, "mean_difference": 0.0, "mean_absolute_difference_as_percent_of_the_mean_size": 3.2, "mean_absolute_difference_in_changes_between_members_as_percent_of_their_mean_size": 12.2}, "B2GP-PLYP-D3(BJ) against ωB97M-V": {"on_each_member's_sign": {"agree": 4, "disagree": 0}, "on_each_pair's_order": {"agree": 5, "disagree": 0, "too_close_to_tell": 1}, "mean_difference": 0.0425, "mean_absolute_difference_as_percent_of_the_mean_size": 1.7, "mean_absolute_difference_in_changes_between_members_as_percent_of_their_mean_size": 5.6}, "CCSD(T) against ωB97M-V": {"on_each_member's_sign": {"agree": 4, "disagree": 0}, "on_each_pair's_order": {"agree": 5, "disagree": 0, "too_close_to_tell": 1}, "mean_difference": 0.0, "mean_absolute_difference_as_percent_of_the_mean_size": 1.8, "mean_absolute_difference_in_changes_between_members_as_percent_of_their_mean_size": 7.7}}}]}